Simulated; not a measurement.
{"formula": "Co3GaAl2", "space_group": "P4/mmm", "property": "surface energy and work function", "of": {"face": "(1 0 0)", "termination": "half a plane of GaAl2, with 3 Co at 1.45 Å beneath it as cut"}, "method": {"name": "r²SCAN on a slab", "program": "dft", "known_error": "In our r²SCAN tests on four faces of Fe and Ni, work functions were 0.25 to 1.0 eV too low, and Fe's mean surface energy matched measurement; other magnets' are untested."}, "notes": ["The slab was started in the crystal's magnetic order, and no other was tried at the face.", "The surface stress is rough: in our test on one face of a metal, it went from 0.8 to 1.9 N/m with the mesh and the thickness.", "The moments are sizes, for each element's outermost atoms, however deep those lie. Each is within a sphere whose radius is about 0.4 of its atom's shortest bond, so a change in that bond at the face changes the value by that alone.", "The cut leaves half of one plane on each side, and a face that ends in a whole plane can have very different values.", "The slab is bare and stoichiometric. A learned potential (PET-OMat) chose its cut and starting positions, from which r²SCAN relaxed it. A reconstruction may have been missed, and no other thickness was tried.", "The remaining notes are on the crystal's structure and ground state.", "r²SCAN can give a metal moments that are too large, or that the real one lacks, and can choose the wrong order."], "caution": "The crystal's structure or ground state is in some doubt; see the notes after the results.", "values": {"surface_energy_J_per_m2": 2.68, "work_function_eV": 4.12, "tensile_surface_stress_averaged_over_directions_N_per_m": 2.0, "outer_atoms_move_out_from_slab_middle_A": {"Ga": -0.17, "Al": -0.16}, "moment_within_spheres_of_topmost_atoms_μB": {"Co": {"least": 0.76, "greatest": 1.48}}, "their_moment_within_spheres_in_the_crystal_μB": {"Co": 0.67}}, "structure": {"cell": {"a": 2.858, "c": 8.432}, "sites": [["Co", "1a", 0, 0, 0], ["Co", "2g", 0, 0, 0.3333], ["Ga", "1d", 0.5, 0.5, 0.5], ["Al", "2h", 0.5, 0.5, 0.1656]], "relaxed_in": "r²SCAN", "starting_structure": "a calculated one from the Alexandria database", "slab": {"atoms": 48, "thickness_A": 11.6, "surface_cell": {"a": 5.63, "b": 8.89, "gamma": 108.5}}}, "ground_state": {"method": "r²SCAN", "program": "dft", "energy_above_hull_meV_per_atom": 0, "magnetic_order": "antiferromagnetic"}, "notes_on_the_results": {"notes": ["The cut breaks 33.7 Co–Al (2.46 to 2.47 Å), 16.9 Co–Ga (2.46 Å), 8.4 Al–Al (2.79 to 2.90 Å), 8.4 Co–Co (2.90 Å), 8.4 Ga–Ga (2.81 to 2.90 Å) and 4.2 Ga–Al (2.82 Å) bonds per nm², for the two new faces together.", "The remaining notes are on the crystal's structure and ground state.", "In its magnetic order, a distortion strains the crystal by up to 1.6%, which is averaged out in the structure that is given."]}, "run_times": {"this_property": ["The learned potential PET-OMat, first guess at the structure, which DFT may not use (12 atoms): 11 s on 4 vCPUs (AMD EPYC).", "The learned potential PET-OMat, screening and relaxations of candidate slabs, 4 runs: from 37 s (at most 96 atoms, 1 face) to 91 s (at most 96 atoms, 11 faces) on 16 vCPUs, summing to 4.2 min.", "r²SCAN relaxation in a fixed cell, 4 runs (spin-polarised, cell with vacuum): from 62 s (48 atoms, 49 k-points, 4 steps) to 5.4 min (48 atoms, 49 k-points, 6 steps) on 16 vCPUs, summing to 13 min.", "r²SCAN single point, 7 runs (spin-polarised): from 25 s (12 atoms, 2,300 k-points) to 4.3 min (48 atoms, 100 k-points, cell with vacuum) on 16 vCPUs, summing to 15 min.", "Together these used 8.6 vCPU-hours.", "These runs were for 4 cuts of its faces together."]}}